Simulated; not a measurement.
{"formula": "Ba4La2RuSbO12", "space_group": "C2/m", "property": "vacancy", "of": {"defect": "Sb vacancy", "charge": 0}, "method": {"name": "r²SCAN supercell, relaxed in a fixed cell", "program": "dft", "known_error": "In 25 pure metals the vacancy's energy was 0.3 eV from the measured one on average and up to 1.1 eV off, and five vacancies other than O's in compounds with a gap were 0.2 to 1.1 eV too low; no alloy or metallic compound was checked, and of magnetic compounds only two oxides, whose O vacancies were 0.3 and 0.9 eV too high."}, "notes": ["Only the neutral defect was calculated, though in a crystal with a gap a charged one may cost less.", "The values leave out spin–orbit coupling.", "The remaining notes are on the crystal's structure and ground state.", "The magnetic orders were compared without spin–orbit coupling, which is strong on Ru, and can change which is lowest.", "r²SCAN can choose the wrong magnetic order, or give one to a crystal that really has none."], "caution": "The crystal's structure or ground state is in some doubt; see the notes after the results.", "values": {"formation_energy_with_its_atom_put_in_its_element_eV": null, "element_as": null, "change_of_net_moment_muB": null}, "structure": {"cell": {"a": 10.494, "b": 6.062, "c": 10.58, "beta": 108.97}, "sites": [["Ba", "4i", 0.1222, 0, 0.371], ["Ba", "4i", 0.3707, 0, 0.1155], ["La", "4i", 0.2511, 0, 0.7482], ["Ru", "2a", 0, 0, 0], ["Sb", "2d", 0, 0.5, 0.5], ["O", "4i", 0.0932, 0, 0.8659], ["O", "4i", 0.4212, 0, 0.6479], ["O", "8j", 0.1245, 0.2279, 0.1009], ["O", "8j", 0.131, 0.2678, 0.5952]], "relaxed_in": "r²SCAN", "starting_structure": "a calculated one from the Materials Project"}, "ground_state": {"method": "r²SCAN", "program": "dft", "energy_above_hull_meV_per_atom": 0, "magnetic_order": "antiferromagnetic"}, "notes_on_the_results": {"notes": ["Its energy isn't settled. Of the 43 atoms over 5.1 Å away, it moves 8 by more than the 0.5 Å that is allowed. The largest such move is O's 0.82 Å, so the supercell may be too small for it, or the crystal unstable. In a supercell of 80 atoms that repeats every 10.6 Å, the calculation gave 11.53 eV for the vacancy, against rhombohedral Sb (space group R-3m). The vacancy is set against the supercell relaxed without it, which lies 0.03 eV above the undistorted crystal. The cell's net moment changed by 1.00 μB. A lone vacancy's energy in this crystal may be very different, so nothing here counts as a value. A learned potential (PET-OMat) gave DFT its first guess. Eight further starting structures for DFT had a new bond or two between the vacancy's anions, or one anion moved into the empty site. One of the first kind gave the lowest form.", "The remaining notes are on the crystal's structure and ground state.", "The crystal's relaxation began in space group P-1 with 20 atoms in the primitive cell, and ended within 0.03 Å of the higher symmetry of space group C2/m.", "A non-collinear magnetic order, of which none was calculated, is likely to be lower.", "Without a U, the gap in r²SCAN of a compound with moments on an open d shell can be several times too narrow."]}, "run_times": {"this_property": ["The learned potential PET-OMat, relaxations of a supercell with a vacancy (79 atoms, 1 defect position): 3.8 min on 16 vCPUs (AMD EPYC).", "r²SCAN relaxation in a fixed cell, 13 runs (8 k-points, spin-polarised): from 1.7 min (80 atoms, 7 steps) to 6.4 min (79 atoms, 20 steps) on 16 vCPUs (AMD EPYC), summing to 46 min.", "r²SCAN single point, 7 runs (spin-polarised): from 16 s (40 atoms, 16 k-points) to 2.0 min (79 atoms, 18 k-points) on 16 vCPUs (AMD EPYC), summing to 7.4 min.", "Together these used 15 vCPU-hours.", "Its runs, timed or not, include those on the perfect crystal, but not any shared ones behind its element's energy."]}}